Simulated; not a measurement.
{"defect": "Ge in place of Al", "place": "0.5 Å into the amorphous Al₂O₃ from interface 2, amorphous InGaZnO₄ over amorphous Al₂O₃", "stack": "amorphous Al₂O₃ on amorphous InGaZnO₄", "series": ["an impurity on one Al site of amorphous Al₂O₃ (at atom Al181) in a stack of amorphous Al₂O₃ on amorphous InGaZnO₄, by its element"], "model": "The clean cell has 270 atoms and is 11.0 × 11.0 Å in the plane. It repeats 14 Å of amorphous InGaZnO₄ and 11 Å of amorphous Al₂O₃, with no vacuum. The periodic stack has 14 Å of amorphous InGaZnO₄ and 11 Å of amorphous Al₂O₃, with two abrupt interfaces and no hydrogen. Both glasses were melted and quenched together, with walls to keep their cations from mixing, on the learned potential NEP89, and then annealed on the learned potential PET-MAD, while a restraint kept the layers from polarising along the normal. This one was chosen from 8 that r²SCAN relaxed, by their energies, gaps, built-in fields and odd coordinations. r²SCAN aged it by keeping whichever of 630 local disturbances lowered it, and relaxed its atoms and its period at a fixed area. The disorder of so small a cell leaves a built-in field of about 0.4 V/nm in the amorphous InGaZnO₄, in r²SCAN. It is one model of many possible local structures.", "method": "Plane-wave PAW DFT in our DFT code, with waves that fade out about a cutoff of 510 eV and end at 561, the one k-point (¼, ¼, ¼) and 0.01 eV of Gaussian smearing. The meta-GGA r²SCAN and the screened hybrid HSE06 each relaxed all the atoms, at a fixed lattice. The learned potential PET-MAD, which knows no charge, relaxed 48 starts near this site and proposed 12 forms. Rough neutral single points, and then the relaxed states' orbitals, suggested which charges could be stable with the Fermi level between about -0.1 and 4.2 eV on HSE06's scale below. No charge past ±4 was tried, nor past ±2 in a cell that differs from the clean one only by an O atom or an added H. r²SCAN relaxed the likeliest forms, and some that were built by rule, with the charge +1 or 0. In each charge that it held, it also relaxed any new form among the lowest two that another learned potential found from those forms and 32 or more distortions. That search had two rounds, whose starts and forms are counted together, repeats included. The second had more and other distortions, and handed up to twice as many forms to r²SCAN. HSE06 relaxed the lowest of them and further starts, with the charge +1 or 0. Each charge's lowest state was then solved again, in every functional, with a free spin and a search for lower electronic states. A charge counts only if it stays at the defect. Its periodic images are removed by this study's own solution of Komsa and Pasquarello's model, with a Gaussian charge and a fitted dipole between layers of calculated permittivity, lined up at the far atoms. As a check, HSE06 relaxed each state again in a cell of twice the area, without that search. A layer's band edges are calculated apart, in the same functional on a k-mesh, and lined up by the potential at its inner atoms. They are the bulk material's, and lack a thin layer's confinement, though a monolayer's are those of the lone sheet. A crystal's have r²SCAN's shift from spin–orbit coupling, which nothing else has, and a glass's lie in the tails of its bands. No energy has vibrations or temperature.", "known_errors": "Against 10 measured levels of dangling bonds at Si and SiC under SiO₂, HSE06 was 0.58 eV off on average (28% of the gap). That failed our check, as it did no better between like cases than predicting no change. On Si its +1/0 levels were on average 0.31 eV too low (28%), and its 0/−1 levels 0.13 eV too high (12%). On SiC those of a C adatom over a second-layer C, which may not be the measured centre, were 2.01 eV too high (62%). Against 46 measured levels of main-group defects in bulk crystals, placed in the middle of such stacks' channels, HSE06 gave a value for 43, and was 0.13 eV off on average (7% of the gap). That missed our marks, but beat predicting no change between like cases. Against 24 measured levels of transition metals placed likewise, HSE06 was 0.18 eV off on average (13% of the gap). That passed our check. Against 9 measured levels in insulators, which are less surely assigned, HSE06 gave a value for 7, and was 0.54 eV off on average (8% of the insulator's calculated gap), mostly too low. That missed our marks, but beat predicting no change between like cases. Against 36 measured valence offsets at insulators, HSE06 was 0.73 eV off on average (36% of their size), mostly too low. That missed our marks, but beat predicting no change between like cases. HSE06's isotropic hyperfine couplings were a median of 22% from 9 measured ones. That missed our marks, but beat predicting no change between like cases. This stack's HSE06 barrier for holes from amorphous InGaZnO₄ into amorphous Al₂O₃, as a mean over its interfaces, is 1.21 eV (127%) under one laboratory's measurement, and has the opposite sign, so which side's band edge is the higher is probably wrong here. A 4×4 k-mesh moved r²SCAN's formation energies of seven defects by up to 0.03 eV (about 1%) in a stack on Si that is 12 Å wide, and a Si vacancy's by 0.18 eV (about 5%) in one of 11 Å. The search for forms had one round unless the method says two, and it can miss a lower one, above all in a glass. After one round, a harder search put some charge over 0.1 eV lower in r²SCAN in 18 of 70 random defects, by 0.55 eV on average (19% of those formation energies) and up to 1.3. After two, a third round did so in 8 of 50 others, by 0.47 eV on average (23% of those formation energies) and up to 1.0. A state with fewer than two unpaired electrons had our DFT code's light search for lower electronic states, and its standard one lowered none of 180 such states. In 139 defects, VASP's r²SCAN levels on the same structures differed by 0.02 eV on average (0.8% of the first layer's HSE06 gap).", "notes": ["None of the other charges that were tried gave HSE06 a deep level in that range. This cell can't show a shallow level.", "The defect may have further levels in its own layer's wider gap, since a charge whose orbital lies in the bands of amorphous InGaZnO₄ can't be kept on it here.", "In HSE06 the valence band of amorphous Al₂O₃ reaches into the gap of amorphous InGaZnO₄, to 0.15 eV, so a level or a Fermi level under that lies in that band."], "conventions": "Edges, levels and orbitals count from each functional's own valence edge of amorphous InGaZnO₄, where that layer comes nearest to the defect. A formation energy has the Fermi level there, and exchanges atoms with Ge and fcc Al. A solid element has its r²SCAN structure, a dense k-mesh, and no spin unless it's Cr, Mn, Fe, Co or Ni. A hybrid's energy for a metal is a doubtful zero, as the program often warned there of an unstable state, and its search lowered Co and Ni by 0.1 to 0.3 eV an atom. Atoms keep their numbers in the clean stack. The near atoms' places count from the defect's centre, with z across the layers. Each is at its periodic image nearest that, so a bond may cross the cell's edge. An IAO charge is an atom's charge in our DFT code's intrinsic atomic orbitals.", "the_site_in_the_clean_stack_in_HSE06": {"atoms": [{"atom": "Al181", "bonds_angstrom": ["O 1.728", "O 1.745", "O 1.775", "O 1.779"], "bond_angles_degrees": [103.2, 106.9, 107.5, 108.1, 113.4, 117.9], "iao_charge": 1.31}]}, "band_edges_eV": {"HSE06": {"amorphous InGaZnO₄": {"valence": 0.0, "conduction": 2.62}, "amorphous Al₂O₃": {"valence": 0.15, "conduction": 5.59}}, "HISS": {"amorphous InGaZnO₄": {"valence": 0.0, "conduction": 3.55}, "amorphous Al₂O₃": {"valence": 0.08, "conduction": 6.59}}, "TASK": {"amorphous InGaZnO₄": {"valence": 0.0, "conduction": 2.47}, "amorphous Al₂O₃": {"valence": 0.04, "conduction": 6.16}}, "r²SCAN": {"amorphous InGaZnO₄": {"valence": 0.0, "conduction": 1.51}, "amorphous Al₂O₃": {"valence": 0.12, "conduction": 4.49}}}, "lowest held charges as the Fermi level rises through the gap of amorphous InGaZnO₄": {"HSE06": ["+1"], "HISS": ["+1"], "TASK": ["+1"], "r²SCAN": ["+1"]}, "charge_states": [{"charge": "+1", "formation_energy_eV": {"HSE06": 1.28, "HISS": 0.99, "r²SCAN": 2.33}, "in_HSE06": {"net_spin_moment_mu_B": 0, "atoms": [{"atom": "Ge271", "bonds_angstrom": {"O135": 1.719, "O114": 1.749, "O208": 1.775, "O194": 1.781}, "bond_angles_degrees": [101.9, 105.9, 109.4, 110.7, 113.7, 115.1], "iao_charge": 1.61}, {"atom": "O82", "bonds_angstrom": {"Al172": 1.882, "Al153": 1.968, "Al171": 2.007, "Al176": 2.138}, "bond_angles_degrees": [86.8, 91.0, 92.5, 93.0, 95.5, 176.6], "iao_charge": -0.87, "iao_charge_in_the_clean_stack": -0.87}, {"atom": "Al149", "bonds_angstrom": {"O105": 1.732, "O204": 1.755, "O130": 1.771, "O134": 1.787}, "bond_angles_degrees": [90.8, 98.8, 108.3, 116.2, 118.1, 122.6], "iao_charge": 1.31, "iao_charge_in_the_clean_stack": 1.29}], "new_bonds_angstrom": {"O82–Al176": 2.14, "O114–Ge271": 1.75, "O135–Ge271": 1.72, "O194–Ge271": 1.78, "O208–Ge271": 1.78}, "broken_bonds_angstrom": {"O82–Al149": 2.59}, "largest_move_of_a_host_atom_angstrom": {"within 5 Å": 0.17, "beyond": 0.27}, "included_correction_for_periodic_images_eV": 0.07, "near_atoms_angstrom": {"Ge271": [0.0, 0.0, 0.0], "O135": [-0.79, -0.94, 1.2], "O114": [1.04, 1.25, 0.65], "O208": [-1.18, 0.95, -0.93], "O194": [1.06, -1.05, -0.97], "O73": [-1.46, -1.68, -1.42], "Al160": [0.03, -2.49, -1.45], "Al166": [-2.43, -0.28, -1.54], "Al177": [2.79, -0.73, -1.44], "Al185": [-1.17, 2.71, -1.47], "Zn46": [0.42, 3.07, 1.17], "In28": [2.89, 0.85, 1.53], "O267": [2.49, 0.87, -2.17], "Ga5": [-0.86, -2.96, 1.56], "In32": [-3.02, -0.68, 1.56], "Al158": [1.05, 1.43, -3.06], "O89": [0.16, -3.58, -0.04], "Al176": [-5.43, -3.88, -6.67], "Al171": [3.29, -4.62, -8.49], "Al153": [-4.06, -3.14, -9.03], "O82": [5.15, -3.93, -8.77], "O134": [2.93, -4.32, -10.32], "Al172": [-5.16, 5.34, -9.05], "Al149": [4.45, -4.2, -11.25], "O105": [5.07, -2.61, -11.5], "O204": [5.47, 5.44, -10.81], "O130": [4.37, -4.47, 12.64]}}, "change of HSE06's formation energy in a cell of twice the area, eV": -0.01, "higher_forms_without_the_electronic_search": {"r²SCAN": [{"eV_higher": 0.23, "net_spin_moment_mu_B": 0, "new_bonds_angstrom": {"O82–Al176": 2.12, "O114–Ge271": 1.77, "O123–Al166": 1.83, "O135–Ge271": 1.73, "O194–Ge271": 1.81, "O208–Ge271": 1.7}, "broken_bonds_angstrom": {"O82–Al149": 2.59, "O123–Al142": 2.68, "Al166–O208": 3.13}}, {"eV_higher": 0.66, "net_spin_moment_mu_B": 0, "new_bonds_angstrom": {"Zn46–O208": 2.02, "O82–Al176": 2.13, "O93–Ge271": 1.75, "O114–Ge271": 1.75, "O135–Ge271": 1.74, "O139–Al141": 2.12, "Al170–O222": 2.03, "Al187–O249": 1.86, "O194–Ge271": 1.8}, "broken_bonds_angstrom": {"Ga9–O93": 2.57, "Ga17–O131": 2.67, "In26–O93": 2.74, "Zn46–O92": 3.56, "O82–Al149": 2.63, "O97–Al187": 2.8, "Al165–O222": 2.85}}, {"eV_higher": 0.69, "net_spin_moment_mu_B": 0, "new_bonds_angstrom": {"O82–Al176": 2.13, "O114–Ge271": 1.75, "O135–Ge271": 1.71, "O139–Al141": 1.95, "Al160–O236": 1.83, "O194–Ge271": 1.78, "O208–Ge271": 1.79}, "broken_bonds_angstrom": {"O82–Al149": 2.63, "O89–Al160": 3.21, "O139–Al142": 2.57, "Al150–O236": 3.0}}]}}], "to_add_to_HSE06's_formation_energies_eV": {"with Al from amorphous Al₂O₃ that is in equilibrium with the element O": -7.49}, "charges_tried_and_not_held": {"HSE06": {"0": "an electron lay in the stack's own empty states, wholly or in part"}, "r²SCAN": {"0": "an electron lay in the stack's own empty states, wholly or in part"}}, "agreement_of_the_functionals": {"formation_energies_of_one_sign": "1 of 1"}, "run_times": ["r²SCAN relaxation in our DFT code, 6 runs (270 atoms): 71 to 410 s each on 16 vCPUs (AMD EPYC, Intel Xeon, Intel Xeon 6975P-C).", "search of the defect's forms with the learned potential PET-MAD, 2 runs (270 atoms): 330 to 379 s each on 16 vCPUs (AMD EPYC).", "r²SCAN single point with a search for lower states in our DFT code (270 atoms): 135 s on 16 vCPUs (AMD EPYC).", "r²SCAN rough single points on the proposed forms in our DFT code, 2 runs (270 atoms): 84 to 267 s each on 16 vCPUs (AMD EPYC 9755, Intel Xeon).", "relaxations with a learned potential, and not DFT, 2 runs (270 atoms): 4 to 15 s each on one shared H100.", "r²SCAN single point with a search for lower states in our DFT code (270 atoms): 13 s on one H100.", "r²SCAN relaxation in our DFT code, 2 runs (270 atoms): 14 to 15 s each on one H100.", "HSE06 relaxation in our DFT code (270 atoms): 19 s on one H200.", "HSE06 single point with a search for lower states in our DFT code (270 atoms): 35 s on one H200.", "HSE06 relaxation in our DFT code, 3 runs (270 to 540 atoms): 34 to 47 s each on one H100.", "HSE06 single point with a search for lower states in our DFT code (270 atoms): 37 s on one H100.", "HISS single point with a search for lower states in our DFT code, 2 runs (270 atoms): 56 to 63 s each on one H100.", "TASK single point with a search for lower states in our DFT code (270 atoms): 13 s on one H100.", "TASK single point with a search for lower states in our DFT code (270 atoms): 129 s on 16 vCPUs (AMD EPYC).", "HSE06 relaxation in our DFT code (540 atoms): 555 s on 60 vCPUs (Intel Xeon)."]}